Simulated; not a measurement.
{"formula": "TaCoP", "space_group": "Pnma", "property": "magnetic moments under pressure", "method": {"name": "r²SCAN, from cells of slightly less and more volume with the shape and atoms relaxed, at 0 K", "program": "dft", "known_error": "In our tests of r²SCAN on three strongly magnetic metals, the net moment's fall with pressure was within 12% of the measured one in two of them, but three times too small in YFe₂, and in 29 crystals whose d ln m/d ln V was 1 or more, another meta-GGA found no magnetic order in half, and typically differed by a factor of two in the rest."}, "notes": ["The values leave out spin–orbit coupling.", "The remaining notes are on the crystal's structure and ground state.", "r²SCAN can give a metal moments that are too large, or that the real one lacks, and can choose the wrong order."], "structure": {"cell": {"a": 6.073, "b": 3.566, "c": 6.94}, "sites": [["Ta", "4c", 0.0223, 0.25, 0.1717], ["Co", "4c", 0.1439, 0.25, 0.5656], ["P", "4c", 0.2795, 0.25, 0.8796]], "relaxed_in": "r²SCAN", "starting_structure": "a calculated one from the Materials Project"}, "values": {"log_moment_slope_with_log_volume": 2.17, "hydrostatic_bulk_modulus_GPa": 264}, "ground_state": {"method": "r²SCAN", "program": "dft", "energy_above_hull_meV_per_atom": 0, "magnetic_order": "ferromagnetic"}, "notes_on_the_results": {"notes": ["With 2% less and more volume (steps of 0.02 in ln V), and the shape and atoms relaxed, in the same magnetic order, the pressure changes by +5.52 and −5.04 GPa, which is a bulk modulus of 264 GPa. Each 1% of volume changes a by 0.33%, b by 0.31% and c by 0.36%.", "The integral of the spin density's size, which is 0.31 μB per atom, changes by −4.48% when squeezed and by +4.19% when stretched, so d ln m/d ln V is 2.17. The net moment changes by −0.025 and +0.022 μB per formula unit."]}, "run_times": {"this_property": ["r²SCAN relaxation in a fixed cell, 6 runs (12 atoms, 588 k-points, spin-polarised): from 25 s (3 steps) to 42 s (4 steps) on 16 vCPUs (AMD EPYC), summing to 3.2 min."]}}